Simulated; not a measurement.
{"title": "The residual resistivity of CoSi2 (fluorite) with a long-range order of 0.50", "composition, at.%": {"Co": 33.3, "Si": 66.7}, "the perfect crystal": "CoSi2 (fluorite), Fm-3m (225)", "series": ["The residual resistivity of CoSi2 (fluorite) as it loses its order", "The residual resistivity of silicides with a long-range order of about 0.5"], "method": "The Kubo–Greenwood formula, summed by our own script on the levels and velocities of plane-wave PAW DFT in VASP 6.6.1, in PBEsol, r²SCAN and LDA, all on structures that PBEsol relaxed at 400 eV on 2×2×2 k-points. Each method has one self-consistent run on each cell, on 8 other inequivalent k-points, at 400 eV, with a Gaussian smearing of 0.1 eV and the PBE PAW datasets Si and Co. The moments are collinear and began parallel, but were free to turn over, and no other magnetic order was tried. Each spin's resistivity is fitted alone, and the two are combined in parallel, as if no spin flipped. PBEsol comes first, since r²SCAN tends to overestimate metals' moments. Since weak moments are easily lost, each run's charge first settled without spin, and moments of 0.8 μB on each Co then had 20 steps of plain mixing, before Pulay's. The atoms' relaxation lacked that care, and may have had smaller moments or none. The perfect crystal was run without spin. A periodic cell conducts perfectly by itself, so each one's conductivity, as a mean over directions, was summed with an added scattering rate η of 0.1 to 0.5 eV (a Lorentzian's half width), and fitted to 1/(ρ + aη) + cη. The result is the cells' mean ρ, and the extrapolation is our own. The atoms are at rest, so it leaves out phonons, as well as grain boundaries, surfaces, spin–orbit coupling and localisation beyond the cell.", "structures found by": "Three supercells of different shapes each had 69 Co and 138 Si sites. In each, 23 random atoms of each element swapped places. The long-range order is 1 less the shares of each element's sites that hold the other, so that 0 is random. Each cell was shaken and relaxed on the learned potential PET-MAD, and PBEsol then relaxed its atoms and its cell. The disorder is frozen in, and wasn't annealed. We didn't calculate whether the crystal would hold so much, or would hold it in this form, so a real film may instead have other defects, clusters or a second phase.", "our tests": "We compared about 680 of our results with about 3 defects for each 100 sites, in PBEsol, with the dilute limit by another method and program, which they needn't match exactly. In hosts with ample carriers, about 530 defects with no spin gave a median of 0.99 times that limit, with four fifths between 0.78 and 1.22 times, and all between 0.3 and 2.5. Another 70 weak scatterers, whose limit is under 5 µΩ·cm, gave 0.8 to 2.3 times, and 34 that were run with spin 0.2 to 1.9. In semimetals and other hosts with few carriers, 46 gave 0.1 to 3.3 times. That leaves out the cases that we call unresolved and ten whose guests lay in another place, and no larger amount was compared. The functionals share these errors, so their spread is no bound on them.", "lab check": "This method narrowly passed its lab check on crystals. r²SCAN (or PBEsol, for three with moments) was off by a factor of 1.32 on average, where our limit for passing is 1.35, against the measured residual resistivities of 21 crystals with 2 to 26% of vacancies or solutes. It gave 0.6 to 1.3 times the measured value, but 3.5 times for one nitride whose perfect crystal is unstable. It put in the right order all ten pairs that differ only in amount, and whose measured values differ by over 20%. None had interstitials or exchanged atoms, and none was of NiAl, TiN, Ru, Mo, Rh or Ir.", "doubts": ["Its moments began parallel, and its electrons' spins never flip. Unaligned moments or spin–orbit coupling could raise the value. r²SCAN tends to overestimate metals' moments.", "Some of these results are doubtful; see the notes after them."], "results": {"PBEsol": {"the residual resistivity, in µΩ·cm": 190, "the same from each cell alone, µΩ·cm": [183, 207, 179], "the same from η of 0.2 to 0.6 eV, µΩ·cm": 186, "the same for each spin alone, along the starting moments and against them, as a mean over the cells with spin, µΩ·cm": [370, 390], "the same for the perfect crystal, which should give zero, µΩ·cm": 0.4, "states at the Fermi level, per eV and atom": 0.43, "the perfect crystal's states there": 0.34, "energy over the perfect crystal, eV per atom": 0.305, "mean and largest size of an atom's moment, μB": [0.02, 1.27], "each cell's net moment and the sum of its atoms' moments' sizes, μB": [[2.4, 2.5], [8.3, 8.6]]}, "r²SCAN": {"the residual resistivity, in µΩ·cm": 213, "the same from each cell alone, µΩ·cm": [205, 248, 184], "the same from η of 0.2 to 0.6 eV, µΩ·cm": 209, "the same for each spin alone, along the starting moments and against them, as a mean over the cells with spin, µΩ·cm": [370, 500], "the same for the perfect crystal, which should give zero, µΩ·cm": 0.3, "states at the Fermi level, per eV and atom": 0.36, "the perfect crystal's states there": 0.31, "energy over the perfect crystal, eV per atom": 0.327, "mean and largest size of an atom's moment, μB": [0.08, 1.88], "each cell's net moment and the sum of its atoms' moments' sizes, μB": [[16.4, 18.5], [9.1, 9.9], [20.2, 22.9]]}, "LDA": {"the residual resistivity, in µΩ·cm": 185, "the same from each cell alone, µΩ·cm": [180, 202, 175], "the same from η of 0.2 to 0.6 eV, µΩ·cm": 182, "the same for each spin alone, along the starting moments and against them, as a mean over the cells with spin, µΩ·cm": [370, 380], "the same for the perfect crystal, which should give zero, µΩ·cm": 0.4, "states at the Fermi level, per eV and atom": 0.43, "the perfect crystal's states there": 0.34, "energy over the perfect crystal, eV per atom": 0.315, "mean and largest size of an atom's moment, μB": [0.01, 0.98], "each cell's net moment and the sum of its atoms' moments' sizes, μB": [[0.9, 1.0], [1.2, 1.2], [5.0, 5.1]]}}, "the methods' range, as % of their mean": 14, "each element's rough share of the states at the Fermi level within the atoms' spheres, in PBEsol, %": {"Co": 82, "Si": 18}, "the relaxed cells, in PBEsol": {"density, g/cm³": 4.86, "the perfect crystal's density, g/cm³": 5.09, "swelling over the perfect crystal with as many sites, % by volume (unsure by 0.5 points or more)": 4.8, "the largest principal strain of any cell against the perfect crystal, at equal volumes, % (unsure by up to 2 points)": 3.1, "rms move of the atoms from their sites, Å": 0.56, "shortest and typical distance from an atom of the first element to the nearest of the second, Å": {"Co–Co": [2.24, 2.53], "Co–Si": [2.1, 2.23], "Si–Si": [2.29, 2.45]}}, "the first cell": {"vectors, Å": [[5.326, -8.27, 8.156], [-10.66, -8.254, -2.699], [7.947, -8.197, -10.774]], "atoms, Å": [["Si", 4.19, -12.56, -6.44], ["Si", 3.93, -12.68, -9.13], ["Si", 5.11, -10.61, -10.78], ["Si", 6.47, -9.62, -9.17], ["Si", -0.81, -14.76, -9.1], ["Si", 1.19, -17.89, -6.62], ["Si", 4.2, -15.11, -6.85], ["Si", 6.56, -12.7, -4.08], ["Si", 7.02, -11.97, -6.95], ["Si", -1.25, -17.18, -6.57], ["Si", -1.57, -18.2, -9.77], ["Si", 1.11, -15.41, -5.84], ["Si", 4.31, -17.93, -4.31], ["Si", 6.67, -15.32, -1.09], ["Si", 6.4, -15.16, -4.47], ["Si", 9.26, -12.26, -1.17], ["Si", 9.24, -12.58, -4.75], ["Si", 1.44, -17.92, -3.89], ["Si", 4.09, -6.73, -6.78], ["Si", 9.15, -14.86, -1.48], ["Si", 1.38, -20.79, -1.31], ["Si", 10.53, -13.74, -3.05], ["Si", 1.12, -20.45, -4.35], ["Si", 4.47, -17.9, -1.16], ["Si", 1.7, -22.44, -3.15], ["Si", -1.5, -12.57, -9.72], ["Si", 1.28, -9.49, -6.74], ["Si", 1.26, -12.56, -4.26], ["Si", 1.04, -14.06, -7.77], ["Si", 1.58, -12.11, -6.66], ["Si", 3.94, -9.58, -3.99], ["Si", 2.98, -10.8, -8.07], ["Si", 4.34, -9.23, -6.89], ["Si", -3.36, -14.94, -6.84], ["Si", -4.02, -15.46, -9.28], ["Si", -1.17, -12.62, -6.48], ["Si", 3.37, -13.61, -3.35], ["Si", 6.82, -10.11, -1.23], ["Si", 5.39, -10.95, -5.24], ["Si", 7.06, -9.33, -4.51], ["Si", -1.07, -14.86, -4.31], ["Si", 1.44, -18.03, -1.15], ["Si", 3.88, -15.12, 1.57], ["Si", 2.95, -16.48, -2.64], ["Si", 4.08, -14.9, -0.98], ["Si", 6.9, -12.34, 1.56], ["Si", 6.4, -12.7, -1.36], ["Si", -1.25, -18.07, -1.13], ["Si", 8.16, -11.13, -3.08], ["Si", -1.5, -17.88, -3.57], ["Si", 1.5, -15.09, -1.26], ["Si", 1.47, -6.84, -6.74], ["Si", -6.56, -12.41, -6.79], ["Si", 9.42, -12.42, 1.52], ["Si", -3.94, -12.33, -6.57], ["Si", -1.35, -9.59, -4.0], ["Si", -2.38, -11.07, -7.94], ["Si", -1.4, -9.43, -6.49], ["Si", 1.31, -7.0, -4.04], ["Si", -1.41, -12.11, -3.93], ["Si", 1.18, -9.76, -1.38], ["Si", 1.27, -9.54, -4.12], ["Si", 4.03, -6.99, -1.42], ["Si", 4.13, -6.86, -4.05], ["Si", -4.06, -12.36, -3.58], ["Si", -2.89, -16.34, -2.2], ["Si", -1.51, -14.87, -0.89], ["Si", 1.2, -12.42, 1.57], ["Si", -0.09, -13.6, -2.4], ["Si", 1.4, -12.37, -0.94], ["Si", 2.62, -11.21, -2.78], ["Si", 3.95, -10.22, -0.83], ["Si", -4.32, -14.43, -0.97], ["Si", 5.72, -8.51, -2.65], ["Si", -4.05, -14.95, -3.8], ["Si", -1.8, -12.05, -1.05], ["Si", 0.09, -16.51, 0.13], ["Si", 1.28, -15.13, 1.71], ["Si", 3.9, -12.2, 4.2], ["Si", 3.75, -12.09, 1.2], ["Si", 6.64, -9.46, 4.21], ["Si", 6.44, -9.77, 1.58], ["Si", 5.34, -13.64, 2.84], ["Si", 6.55, -12.0, 4.21], ["Si", -6.78, -9.4, -3.82], ["Si", -1.5, -17.62, 1.61], ["Si", -4.02, -6.81, -3.75], ["Si", -5.32, -10.81, -5.32], ["Si", -3.97, -9.39, -3.89], ["Si", -1.43, -6.87, -1.28], ["Si", -1.42, -6.88, -3.86], ["Si", 1.3, -3.76, -1.29], ["Si", -1.0, -9.41, 1.45], ["Si", -1.33, -9.6, -1.28], ["Si", 1.53, -7.27, 1.35], ["Si", 1.45, -7.17, -1.45], ["Si", -6.52, -12.04, -1.25], ["Si", 2.54, -5.36, -2.7], ["Si", -6.71, -12.19, -3.85], ["Si", -4.15, -9.67, -1.3], ["Si", -1.26, -12.52, 1.69], ["Si", 1.63, -9.81, 1.23], ["Si", 3.94, -6.98, 4.09], ["Si", 4.06, -7.4, 1.18], ["Si", -4.25, -12.07, 1.08], ["Si", -1.34, -15.04, 4.2], ["Si", 1.28, -12.56, 4.07], ["Si", 4.02, -9.54, 3.82], ["Si", -4.42, -15.13, 4.06], ["Si", -3.75, -15.11, 1.45], ["Si", -9.41, -9.45, -3.97], ["Si", -6.76, -6.8, -1.28], ["Si", -6.91, -9.38, -1.18], ["Si", -1.32, -4.5, 1.26], ["Si", -1.11, -4.16, -1.38], ["Si", -9.53, -9.38, -1.51], ["Si", -5.03, -8.62, 1.17], ["Si", 6.79, -15.45, -7.14], ["Si", -2.75, -8.15, 0.27], ["Si", 0.35, -5.71, -0.03], ["Si", 1.65, -4.2, 1.43], ["Si", -5.55, -13.39, 2.68], ["Si", 4.07, -20.5, -6.62], ["Si", -2.81, -10.76, 2.54], ["Si", -1.18, -9.8, 4.07], ["Si", 9.04, -15.13, -4.46], ["Si", 1.44, -6.58, 3.78], ["Si", -7.07, -11.78, 1.45], ["Si", 3.69, -17.68, -6.79], ["Si", 6.25, -20.74, -4.28], ["Si", 3.71, -9.03, -9.66], ["Si", 0.72, -12.01, 6.39], ["Si", 8.87, -17.56, -4.2], ["Si", 12.13, -15.83, -2.23], ["Si", 3.74, -20.69, -4.1], ["Si", 4.0, -9.07, 6.51], ["Si", -1.59, -15.06, -12.2], ["Si", 1.8, -11.3, -10.42], ["Co", -0.47, -16.31, -10.78], ["Co", 1.44, -15.05, -9.72], ["Co", 2.52, -13.36, -10.96], ["Co", 6.57, -9.63, -6.71], ["Co", -0.55, -18.82, -7.83], ["Co", 3.96, -15.51, -4.35], ["Co", 2.33, -16.04, -7.6], ["Co", 5.63, -13.6, -7.75], ["Co", 8.0, -11.04, -8.67], ["Co", 2.65, -19.18, -5.38], ["Co", 5.42, -16.64, -5.75], ["Co", 7.65, -13.8, -5.81], ["Co", 5.01, -19.38, -2.76], ["Co", 6.85, -17.79, -1.0], ["Co", 7.72, -16.11, -2.89], ["Co", -2.13, -16.44, -8.46], ["Co", -1.04, -14.83, -6.67], ["Co", 5.37, -7.79, -8.45], ["Co", -0.18, -16.75, -4.81], ["Co", 1.38, -14.87, -3.61], ["Co", 3.8, -12.47, -1.37], ["Co", 2.66, -13.85, -5.56], ["Co", 0.09, -19.31, -2.53], ["Co", 5.48, -14.17, -2.68], ["Co", 5.24, -16.36, 0.33], ["Co", 8.01, -13.67, 0.09], ["Co", -3.91, -9.76, -6.79], ["Co", -5.11, -13.81, -7.97], ["Co", -2.77, -13.59, -5.05], ["Co", 0.04, -10.99, -5.4], ["Co", 2.78, -8.19, -5.38], ["Co", 4.07, -9.75, 1.49], ["Co", 2.54, -13.83, 0.32], ["Co", 5.59, -11.3, 0.12], ["Co", -1.29, -15.22, 1.38], ["Co", 8.07, -10.94, 2.95], ["Co", -2.68, -8.12, -5.17], ["Co", -5.7, -13.81, -2.63], ["Co", -4.23, -12.16, -1.23], ["Co", -2.68, -10.79, -2.66], ["Co", -0.04, -8.27, -2.68], ["Co", -2.72, -13.5, 0.32], ["Co", 0.75, -10.49, 4.64], ["Co", -0.07, -11.01, 0.13], ["Co", 2.74, -8.5, -0.29], ["Co", -2.79, -16.38, 3.01], ["Co", -3.03, -4.56, -0.31], ["Co", -0.01, -13.86, 2.93], ["Co", 2.75, -10.82, 5.9], ["Co", 2.47, -10.98, 2.95], ["Co", 5.5, -8.04, 2.81], ["Co", -1.49, -12.07, 4.1], ["Co", 5.24, -10.75, 5.54], ["Co", -8.06, -10.82, -2.62], ["Co", 4.02, -14.9, -9.3], ["Co", -5.42, -8.19, -2.55], ["Co", -3.97, -6.85, -1.18], ["Co", -2.56, -5.36, -2.64], ["Co", -5.6, -10.53, 0.23], ["Co", -1.03, -7.0, 1.29], ["Co", 9.41, -12.37, -7.0], ["Co", 0.78, -17.49, -9.2], ["Co", 6.81, -18.51, -4.4], ["Co", 0.59, -8.64, 2.95], ["Co", 0.95, -20.43, -6.84], ["Co", 3.07, -5.7, 2.34], ["Co", -2.96, -13.97, 5.35], ["Co", 2.31, -8.39, 4.98], ["Co", 11.87, -15.02, -4.32]]}, "notes_on_the_results": {"doubts": ["In the relaxation up to 24% of a cell's atoms on sites moved by over 0.6 Å, so the lattice has partly rebuilt itself, and the name says only how it began.", "A cell changed its shape by 3%, which a film's surroundings might not allow.", "A relaxation stopped early, with forces of up to 0.48 eV/Å and pressures of up to 0.7 GPa."]}, "run_times": ["relaxations with the learned potential PET-MAD, and not DFT, 4 runs (207 atoms): 48 to 491 s each on 4 vCPUs (AMD EPYC, Intel Xeon).", "PBEsol test for moments, in VASP, 4 runs (207 atoms): 1,833 to 2,914 s each on 32 vCPUs (AMD EPYC).", "PBEsol relaxation, in VASP, 12 runs (207 atoms): 724 to 14,214 s each on 32 vCPUs (AMD EPYC, Intel Xeon).", "r²SCAN single point with optical matrix elements, in VASP, 6 runs (207 atoms): 1,661 to 19,737 s each on 32 vCPUs (AMD EPYC, Intel Xeon).", "PBEsol single point with optical matrix elements, in VASP, 6 runs (207 atoms): 1,045 to 8,840 s each on 32 vCPUs (AMD EPYC, Intel Xeon).", "LDA single point with optical matrix elements, in VASP, 6 runs (207 atoms): 1,240 to 7,679 s each on 32 vCPUs (AMD EPYC, Intel Xeon)."]}